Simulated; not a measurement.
{"formula": "IrTeSe2", "space_group": "P1", "property": "band gap", "method": {"name": "HSE06, without phonons or spin–orbit coupling, but for the values that name the coupling", "program": "dft", "known_error": "In our tests on nine compounds of Pd, Pt or Ir without moments, none an oxide, fluoride or chloride, HSE06 missed the measured gap by 0.3 eV on average, either way."}, "notes": ["In our tests on eight semiconductors of Ru or Ir, HSE06's gaps were 0.3 eV wider than measured on average, and r²SCAN's were the nearer in six.", "HSE06's band edges were sought on its k-mesh, at points where the ground state's bands lie at or near their edges, and where its own levels pointed to a narrower gap. So a place that symmetry doesn't fix is usually taken from those bands, and is only rough.", "The change that spin–orbit coupling makes to the gap is from HSE06 made self-consistent with it.", "Coordinates of k are in the reciprocal axes of the conventional cell."], "caution": "The crystal's structure or ground state is in some doubt; see the notes after the results.", "values": {"band_gap_eV": 0.37, "gap_type": "indirect", "valence_top_at": "zone-boundary point k = (0.5, 0, −0.5)", "conduction_bottom_at": "zone-boundary point k = (0, 0, 0.5)", "least_direct_gap_eV": 1.33, "least_direct_gap_at": "near k = (−0.48, 0.13, 0.54)", "band_gap_with_spin_orbit_eV": 0.34, "least_direct_gap_with_spin_orbit_eV": 1.24}, "structure": {"cell": {"a": 5.146, "b": 6.098, "c": 6.899, "alpha": 64.54, "beta": 88.78, "gamma": 86.93}, "sites": [["Ir", "1a", 0, 0, 0], ["Ir", "1a", 0.0046, 0.697, 0.6147], ["Te", "1a", 0.209, 0.3821, 0.9899], ["Te", "1a", 0.3125, 0.7039, 0.3072], ["Se", "1a", 0.1864, 0.0512, 0.6414], ["Se", "1a", 0.7151, 0.9758, 0.3075], ["Se", "1a", 0.7959, 0.6522, 0.9706], ["Se", "1a", 0.815, 0.3167, 0.6372]], "relaxed_in": "r²SCAN", "starting_structure": "a calculated one from the Alexandria database"}, "ground_state": {"method": "r²SCAN", "program": "dft", "energy_above_hull_meV_per_atom": 90, "band_gap_eV": 0.0, "band_gap_with_spin_orbit_eV": 0.0, "magnetic_order": "none"}, "notes_on_the_results": {"notes": ["The remaining notes are on the crystal's structure and ground state.", "The ground state's bands, in r²SCAN, touch or overlap only slightly, and that functional can close a real gap."]}, "run_times": {"this_property": ["HSE06 single point with band energies, 3 runs (8 atoms): from 27 s (36 k-points, bands at 9 k-points) to 78 s (96 k-points, bands at 7 k-points) on 16 vCPUs (AMD EPYC), summing to 2.3 min.", "HSE06 single point, 3 runs (8 atoms): from 18 s (36 k-points) to 36 s (96 k-points) on 16 vCPUs (AMD EPYC), summing to 77 s.", "HSE06+SOC single point with band energies (8 atoms, 48 k-points, bands at 3 k-points): 4.2 min on 16 vCPUs (AMD EPYC).", "Together these used 2.1 vCPU-hours."]}}